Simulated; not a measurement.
{"formula": "CsCaVO4", "space_group": "P2_1/m", "property": "relaxed structure and formation energy", "method": {"name": "r²SCAN", "program": "dft", "known_error": "On oxides and halides in our tests, it missed measured formation enthalpies by 0.07 eV per atom and volumes by 1% on average. Its competing phases and elements may have used any of our builds. Put on one zero, their energies agreed within 0.13 meV per atom in nine of ten, but about one magnetic run in fifty ended in another state."}, "notes": ["A learned potential took the relaxation's first steps, and DFT finished it. No distortion of lower symmetry was looked for, except any that an order of spins or orbitals brings, so the crystal may be unstable against one.", "The hull is built from a list of measured and predicted phases of these elements, in the same method. Most of those were relaxed by a learned potential and then loosely by DFT, which in a few left the potential's cell as it was.", "In our tests the cohesive energies of 22 transition metals missed by 0.4 eV per atom on average, and a compound carries its elements' errors in proportion.", "A label such as O1 counts that element's sites, in the structure's order.", "The formation energy is relative to bcc Cs, fcc Ca, bcc V and O₂ molecules.", "Our list of phases has no other structure of this formula, so none was compared.", "In a chromate or an alkali metal's vanadate, the gap in r²SCAN can be too wide, as four were by 15 to 23% in our tests."], "caution": "Some of these results are doubtful; see the notes after them.", "structure": {"cell": {"a": 5.83, "b": 5.948, "c": 7.917, "beta": 107.26}, "sites": [["Cs", "2e", 0.2134, 0.25, 0.4347], ["Ca", "2e", 0.2913, 0.25, 0.957], ["V", "2e", 0.7486, 0.25, 0.8501], ["O", "2e", 0.9235, 0.25, 0.7106], ["O", "2e", 0.9442, 0.25, 0.0554], ["O", "4f", 0.4425, 0.5232, 0.1728]], "relaxed_in": "r²SCAN", "before_relaxation": {"source": "a calculated one from the Alexandria database", "space_group": "P2_1/m", "cell": {"a": 5.923, "b": 6.114, "c": 7.979, "beta": 106.86}, "sites": [["Cs", "2e", 0.2105, 0.25, 0.4323], ["Ca", "2e", 0.2961, 0.25, 0.9592], ["V", "2e", 0.755, 0.25, 0.8513], ["O", "2e", 0.9316, 0.25, 0.7102], ["O", "2e", 0.9516, 0.25, 0.0574], ["O", "4f", 0.437, 0.5254, 0.1699]]}}, "values": {"formation_energy_eV_per_atom": -2.819, "energy_above_hull_meV_per_atom": 0, "cohesive_energy_eV_per_atom": 5.5, "band_gap_eV": 4.41, "gap_is_direct": false, "least_direct_gap_eV": 4.46, "density_g_per_cm3": 3.65, "volume_Å3_per_atom": 18.73, "magnetic_order": "none", "dimensions_of_bonding": 3, "is_polar": false, "nearest_neighbours_Å": {"V–O": 1.69, "Ca–O": 2.33, "Cs–O": 2.95}, "neighbours": {"Cs": "8 O at 2.95 to 3.44 Å [1 more O at 4.07 Å]", "Ca": "6 O at 2.33 to 2.50 Å [distorted CaO₆ trigonal prism; 2 more O at 3.26 Å]", "V": "4 O (1 at 1.69, 1 at 1.71 and 2 at 1.72 Å) [VO₄ tetrahedron, angles 103 to 115°]", "O1": "1 V at 1.71 Å, 1 Ca at 2.43 Å and 3 Cs (1 at 3.13 and 2 at 3.20 Å)", "O2": "1 V at 1.69 Å, 1 Ca at 2.37 Å and 1 Cs at 2.95 Å", "O3": "1 V at 1.72 Å, 2 Ca at 2.33 and 2.50 Å and 2 Cs at 3.22 and 3.44 Å"}, "shortest_distances_of_other_pairs_Å": {"Ca–V": 3.02, "Ca–Ca": 3.77, "Cs–V": 3.78, "Cs–Ca": 3.94}, "lowest_mixture_of_other_formulas": [{"formula": "Cs2CaV2O7", "space_group": "P2_1/c", "share_of_atoms": 0.857, "formation_energy_eV_per_atom": -2.744, "structure_is_from": "the Materials Project"}, {"formula": "CaO", "space_group": "Fm-3m", "share_of_atoms": 0.143, "formation_energy_eV_per_atom": -3.219, "structure_is_from": "the Materials Project"}], "energy_above_that_mixture_meV_per_atom": -7}, "notes_on_the_results": {"notes": ["In a separate calculation of its elastic constants at 0 K, a strain lowered the structure's energy, so it came out mechanically unstable. These values are for it undistorted.", "Through its 6 O, Ca shares edges with 2 Ca and 2 V, and corners with 2 V. Through its 4 O, V shares edges with 2 Ca, and corners with 2 Ca. That count leaves out Cs.", "The relaxed crystal is itself among the listed phases, one from Alexandria.", "No moments survive from a start with parallel spins.", "The band gap is indirect, from a point near k = (0.32, 0, 0.1) to Γ. The least direct gap lies at a point near k = (0.15, 0, 0.08). Here k is in the reciprocal axes of the conventional cell."]}, "run_times": {"relaxation_and_ground_state": ["The learned potential PET-OMat, first guess at the structure, which DFT may not use (14 atoms): 7 s on 4 vCPUs (Intel Xeon).", "r²SCAN single point, 2 runs (14 atoms): 9 s (36 k-points, spin-polarised) and 18 s (160 k-points) on 4 vCPUs (Intel Xeon 6975P-C).", "r²SCAN relaxation (14 atoms, 36 k-points, 6 steps): 34 s on 4 vCPUs (AMD EPYC 7R43).", "r²SCAN single point with band energies, 3 runs (14 atoms, 36 k-points): from 7 s (bands at 20 k-points) to 21 s (bands at 31 k-points) on 4 vCPUs, summing to 43 s.", "Together these used 7.4 vCPU-minutes."]}}